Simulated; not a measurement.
{"fragment": "SiHCl3", "formula": "SiHCl3", "covered_by": "CH3*, 12 in the cell, or 7.9 a nm²", "face": "TaSi₂(10-12)", "about": "Part of a network of reactions for the thermal atomic layer deposition of TaSi2 on itself. The slab was cut from the crystal at rev-vdW-DF2's lattice (a = 4.800, c = 6.586 Å), and is 7.6 Å thick, with its lowest 52% of atoms held and Si outermost. In rev-vdW-DF2 it had the lowest surface energy of 24 endings of 6 low-index faces that aren't polar, each in its smallest cell, at chemical potentials midway between those of the film's equilibria with its two neighbouring solids. In rev-vdW-DF2's tests of this slab with Cl, CO and an adatom, a finer k-mesh than the energies' moved an energy of adsorption by up to 0.009 eV (0.6%), a wider cell (where the site was the same) by 0.01 eV (0.7%), and more held layers by 0.06 eV (3.8%), where the percentages are of those energies' mean size.", "method": "Plane-wave PAW DFT in our DFT code. rev-vdW-DF2 made the structures and vibrations, from starts that learned potentials proposed, and r²SCAN+rVV10, optB88-vdW and RPBE are single points on those structures. optB88-vdW is close kin to rev-vdW-DF2, so their agreement shows little. RPBE has no dispersion, so it binds large fragments too weakly, to the slab and to each other. A star marks what is adsorbed. Energies are electronic, with no zero-point energy unless they say so. PET-MAD ran with D3 dispersion. The slab is Ta27Si60, with its lowest 45 atoms held, in a cell of 1.53 nm² by 27.5 Å, with a dipole correction. Its k-mesh is 2×2 shifted for structures and 3×3 shifted for energies, which are extrapolated from a Gaussian smearing of 0.2 eV. Each energy had a search for lower electronic states. rev-vdW-DF2's also tested for a magnet, and the other methods have spin only where it found one. In a bond or a structure the slab's atoms are marked (s) and the layer's (l), and z is from the slab's highest atom under the layer alone. Atoms count as bonded within 1.22 times the sum of their covalent radii plus 0.1 Å, and hollows of different stacking aren't told apart. Wavenumbers are with the slab held still, so by the reduced mass the stretch of a bond to one of its atoms is too low, by up to about half where that atom is much the lighter. The layer is held still too, so the stretch of a heavy atom's bond to one of its light atoms can be several times too low. The layer's copies are spectators, and whatever the equation names is added to them. Every structure has that same count, which stay whole on the slab but are arranged anew, and its energy is taken against the layer alone, as its own search arranged it, which needn't be the lowest way. What is added can squeeze the spectators into the rest of a small cell, which can cost more than on a wide face at this coverage. Only a metal atom that is added, bare or in a complex, may bond to spectators, and not if one of its ligands is their like. Any other bond to one counts as another species, and so as another step. Whether such a layer would form, or last at a process's temperature, isn't tested here.", "the_layer_alone_in_rev-vdW-DF2": {"copies_by_their_bonds": {"C to 1 Si": 7, "C to 1 Si and 1 Ta; H to 1 Ta": 3, "C to 1 Ta": 2}, "it_rebuilds_the_face": "It moves atoms of the slab by up to about 1.1 Å."}, "known_errors": ["Against 9 binding energies of H, O and small molecules on Ru, Rh and Ir, derived from measurements, the mean absolute error was 0.33 eV (29% of the mean size) in rev-vdW-DF2, 0.49 (43%) in r²SCAN+rVV10, 0.33 (29%) in optB88-vdW and 0.29 (25%) in RPBE. In rev-vdW-DF2, all of them were too strong. RPBE's error is mostly that of NH₃ and two alkanes, which it binds too weakly or not at all. In rev-vdW-DF2, 7 differences between them of over 0.2 eV (0.61 on average) were 25% off, and 100% had the right sign. So rev-vdW-DF2 missed our pass mark (0.2 eV and 25%, with differences under 50% off and 85% right in sign). Trends between faces are barely tested. No measured case had a halogen, a precursor or a large ligand, or was on Mo or a compound.", "That check is of clean faces. Among spectators only two values were checked, water's binding among O on Ru and CO's barrier to burning among O on Rh (with 0.44 of a layer, against the measured 0.5), and the mean absolute error was 0.18 eV (20% of the mean size) in rev-vdW-DF2, 0.33 (37%) in r²SCAN+rVV10, 0.18 (21%) in optB88-vdW and 0.27 (30%) in RPBE. These are too few for a pass.", "A lower arrangement may exist. A fragment that is no step's reactant has seldom had such a start.", "Of 161 random states and tops on covered faces, a search twice as long from another seed found one lower by over 0.1 eV for 29 (18%), by 1.12 eV at most, and only a higher one for 25. It found one for 1 of the 2 that had none.", "In 14 random cases with no spin in the narrower cells, VASP's r²SCAN+rVV10 gave the saddles' heights over their two ends within 0.008 eV of this program's on average (1.0% of their mean size), and 0.04 eV at worst."], "search": "The learned potential PET-MAD relaxed 112 starts, and then 64 changes to the lowest. The starts brought the free molecule down onto the layer or into a hole in it, or took its poses from the clean face, so a lower form may lie behind a barrier. One more had DFT's state on the clean face, held while the spectators settled. Some were set aside, as one of the slab's atoms left its site (6 starts). Another learned potential relaxed the lowest again. DFT relaxed 4 of the proposed structures.", "reaction": "SiHCl3(g) → SiHCl3*", "its_energy_eV": {"covered": {"rev-vdW-DF2": -0.37, "r²SCAN+rVV10": -0.4, "optB88-vdW": -0.49, "RPBE": 0.13, "range": "0.62 eV, 178% of their mean size (0.12 eV without RPBE)", "signs": "differ, but only by RPBE's"}, "clean": {"rev-vdW-DF2": -0.4, "r²SCAN+rVV10": -0.41, "optB88-vdW": -0.51, "RPBE": 0.22}}, "rise_from_the_clean_face_eV": {"rev-vdW-DF2": 0.03, "r²SCAN+rVV10": 0.01, "optB88-vdW": 0.02, "RPBE": -0.09, "range": "0.12 eV, of values near zero (0.02 eV without RPBE)", "signs": "too near zero to tell"}, "in_rev-vdW-DF2": {"bonded": "it lies clear of the slab", "bonded_on_the_clean_face": "no bond to the slab", "bonds_to_the_slab_Å": "none, and the nearest contact is 4.41 Å", "own_bonds_Å": {"Cl1–Si2": 2.04, "Si2–H3": 1.48, "Si2–Cl4": 2.05, "Si2–Cl5": 2.05}, "bader_charge_e": 0.0, "bader_charges_e": {"Cl1": -0.73, "Si2": 2.81, "H3": -0.61, "Cl4": -0.73, "Cl5": -0.73}, "work_function_eV": {"the_layer_alone": 3.86, "with_it": 3.52}, "wavenumbers_cm-1": "13 16 24 41 42 44 165 166 239 469 564 567 767 769 2238", "to_the_nearest_spectators_Å": ["Cl4–H(l) 2.98", "Cl5–H(l) 3.11", "Cl5–H(l) 3.17"], "structure_Å": "Cl1 0.00 0.00 4.77; Si2 -0.79 -1.87 4.98; H3 -1.15 -2.10 6.40; Cl4 0.58 -3.27 4.39; Cl5 -2.47 -2.04 3.82; H(l) 0.32 -2.03 1.69; H(l) -3.96 -3.46 1.49; H(l) -2.84 0.24 1.66"}, "doubts": ["Some of these results are doubtful; see the notes after them."], "notes_on_the_results": {"doubts": ["SiHCl3*, with the layer, moves an atom of the slab by about 1.13 Å, so it doesn't simply lie on the face as that was cut.", "In rev-vdW-DF2 3 of 5 starts of SiHCl3* on the clean face didn't stay as they were. The lowest of those became SiCl3* + H*, 0.55 eV below the given state, which may be short-lived."]}, "run_times": ["a search for a fragment's layers with the learned potential PET-MAD (167 atoms): 6,184 s on 16 vCPUs (AMD EPYC).", "anneals by molecular dynamics, and relaxations with a learned potential, and not DFT (135 atoms): 141 s on one shared H100.", "relaxations with a learned potential, and not DFT, 2 runs (135 to 140 atoms): 1 to 2 s each on one shared H100.", "rev-vdW-DF2 relaxation of a slab in our DFT code, 9 runs (135 to 140 atoms): 178 to 744 s each on 16 vCPUs (AMD EPYC, Intel Xeon).", "rev-vdW-DF2 single point on a slab in our DFT code, with a search for lower electronic states, 4 runs (135 to 140 atoms): 101 to 1,307 s each on 16 vCPUs (AMD EPYC, Intel Xeon).", "a search for a fragment's poses with the learned potential PET-MAD (92 atoms): 491 s on 16 vCPUs (AMD EPYC).", "a search for a fragment's poses among spectators with the learned potential PET-MAD (140 atoms): 1,136 s on 16 vCPUs (Intel Xeon).", "a search for spectators' places around a held fragment with the learned potential PET-MAD (140 atoms): 577 s on 16 vCPUs (AMD EPYC).", "r²SCAN+rVV10 single point on a slab in our DFT code, with a search for lower electronic states, 2 runs (135 to 140 atoms): 793 to 888 s each on 16 vCPUs (Intel Xeon).", "optB88-vdW single point on a slab in our DFT code, with a search for lower electronic states, 2 runs (135 to 140 atoms): 145 to 169 s each on 16 vCPUs (Intel Xeon).", "RPBE single point on a slab in our DFT code, with a search for lower electronic states, 2 runs (135 to 140 atoms): 93 to 111 s each on 16 vCPUs (AMD EPYC, Intel Xeon).", "rev-vdW-DF2 force constants of an adsorbate by finite differences in our DFT code (140 atoms): 2,870 s on 16 vCPUs (Intel Xeon)."]}